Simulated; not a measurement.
{"step": "CH2NH2* → CH2NH* + H*", "face": "Ni₂Al₃(10-11)", "about": "Part of a network of reactions for the thermal atomic layer deposition of Ni2Al3 on itself. The slab was cut from the crystal at rev-vdW-DF2's lattice (a = 4.023, c = 4.895 Å), and is 8.5 Å thick, with its lowest 56% of atoms held and Al outermost. In rev-vdW-DF2 it had the lowest surface energy of 27 endings of 9 low-index faces that aren't polar, each in its smallest cell, at chemical potentials midway between those of the film's equilibria with its two neighbouring solids. In rev-vdW-DF2's tests of this slab with Cl, CO and an adatom, a finer k-mesh than the energies' moved an energy of adsorption by up to 0.01 eV (0.9%), a wider cell (where the site was the same) by 0.01 eV (0.9%), and more held layers by 0.04 eV (2.9%), where the percentages are of those energies' mean size.", "method": "Plane-wave PAW DFT in our DFT code. rev-vdW-DF2 made the structures and vibrations, from starts that learned potentials proposed, and r²SCAN+rVV10, optB88-vdW and RPBE are single points on those structures. optB88-vdW is close kin to rev-vdW-DF2, so their agreement shows little, and RPBE has no dispersion, so it binds large fragments too weakly. A star marks what is adsorbed. Each fragment is alone in its cell on a clean face, where a film that grows is crowded and rough. Energies are electronic, with no zero-point energy unless they say so. The slab is Al60Ni30, with its lowest 50 atoms held, in a cell of 1.21 nm² by 25 Å, with a dipole correction. Its k-mesh is 2×2 shifted for structures and 3×3 for energies, which are extrapolated from a Gaussian smearing of 0.2 eV. Each energy had a search for lower electronic states. rev-vdW-DF2's also tested for a magnet, and the other methods have spin only where it found one. Wavenumbers are with the slab held still, so by the reduced mass the stretch of a bond to one of its atoms is too low, by up to about half where that atom is much the lighter. Reactants and products are each at their lowest found, and apart, from runs that aren't among those timed here. Atoms count as bonded within 1.22 times the sum of their covalent radii plus 0.1 Å, and hollows of different stacking aren't told apart.", "search": "The learned potential PET-MAD began 18 scans and 40 guesses with the bonds half made, and refined the lowest, which it also tried at 24 other places. Another learned potential climbed from 32 copies of the lowest tops. DFT tried 3 of the lowest paths, and a lower one may exist. Moves between sites and conformers are taken to be faster than the step. One calculator jumped between all these structures, which is the likely cause of any warning on its trajectory's energy.", "known_errors": ["Against 15 barriers of small molecules on Ru, Rh, Ir and NiAl, derived from measurements (three are those of functionals that match molecular beams, one of them RPBE), the mean absolute error was 0.41 eV (46% of the mean size) in rev-vdW-DF2, 0.50 (55%) in r²SCAN+rVV10, 0.35 (39%) in optB88-vdW and 0.16 (18%) in RPBE. On average rev-vdW-DF2 put the 7 from the gas 0.56 eV (77%) too low, the 5 splittings on the surface 0.29 eV (31%) too low and the 3 recombinations 0.28 eV (22%) too high. In rev-vdW-DF2, 29 differences between them of over 0.2 eV (0.87 on average) were 58% off, and 86% had the right sign. So rev-vdW-DF2 missed our pass mark (0.2 eV and 25%, with differences under 50% off and 85% right in sign). RPBE met it. Trends between faces are barely tested. No measured case had a halogen, a precursor or a large ligand, or was on Mo or a silicide.", "A random 162 steps were searched again on PET-MAD alone, about three times as hard and from another seed. In rev-vdW-DF2 its top was over 0.1 eV lower (about 14% of a typical barrier) in 24, and that much higher in 11. Only 10 of the lower ones were converged saddles that lead to the products, and those were at most 0.5 eV lower.", "As a test of the program alone, VASP made r²SCAN+rVV10 single points on the same structures for 1099 steps of smaller fragments without spin. Its barriers differed from our DFT code's by a mean 0.004 eV (0.6% of their mean size), and by at most 0.03."], "outcome": "The top is a saddle that was converged on DFT's forces, with a negative curvature along its mode. DFT relaxations from its two sides gave the structures before and after it. Those could stop at 0.05 eV/Å, so either may be a shelf and no true minimum.", "top_above_the_reactants_eV": {"rev-vdW-DF2": 1.04, "r²SCAN+rVV10": 1.2, "optB88-vdW": 1.01, "RPBE": 1.13, "range": "0.19 eV, 17% of their mean size (0.19 eV without RPBE)"}, "reaction_energy_eV": {"rev-vdW-DF2": -0.34, "r²SCAN+rVV10": -0.3, "optB88-vdW": -0.43, "RPBE": -0.28, "range": "0.15 eV, 44% of their mean size (0.13 eV without RPBE)", "signs": "agree"}, "rates": {"about": "By transition-state theory, at kT/h over the highest in free energy of the top and the two sides, with no tunnelling, diffusion or count of equivalent paths. Where two fragments meet, a constant is per site, and is to be multiplied by both coverages. The adsorbate's atoms vibrate harmonically on a rigid slab, with imaginary modes and those under 50 cm⁻¹ raised to that, which understates the entropy of what is loosely bound.", "°C": [200, 300, 400], "forward": {"rev-vdW-DF2_zero_point_change_to_the_top_eV": -0.24, "rev-vdW-DF2_prefactor_over_the_top_at_300_°C_per_s": "7.9e+12", "log10_rate_constant_per_s": {"rev-vdW-DF2": [4.3, 5.9, 7.0], "r²SCAN+rVV10": [2.6, 4.5, 5.8], "optB88-vdW": [4.7, 6.2, 7.2], "RPBE": [3.4, 5.1, 6.4], "range": [2.1, 1.7, 1.4], "range_without_RPBE": [2.1, 1.7, 1.4]}}, "backward": {"rev-vdW-DF2_zero_point_change_to_the_top_eV": -0.07, "rev-vdW-DF2_prefactor_over_the_top_at_300_°C_per_s": "1.2e+13", "log10_rate_constant_per_s": {"rev-vdW-DF2": [-0.9, 1.6, 3.3], "r²SCAN+rVV10": [-2.3, 0.4, 2.4], "optB88-vdW": [-1.6, 1.0, 2.9], "RPBE": [-1.3, 1.3, 3.1], "range": [1.4, 1.2, 0.9], "range_without_RPBE": [1.4, 1.2, 0.9]}}}, "in_rev-vdW-DF2": {"apart": {"CH2NH2*": "C to 1 Al; N to 1 Al", "CH2NH*": "C to 1 Al; N to 2 Al", "H*": "H to 1 Al"}, "along_the_path": {"before": {"eV_against_the_top_on_the_structures_mesh": -1.07, "parting_N4–H5_Å": 1.03, "bonded": "C to 1 Al; N to 1 Al"}, "top": {"eV_against_the_top_on_the_structures_mesh": 0.0, "parting_N4–H5_Å": 1.6, "bonded": "C to 1 Al; N to 1 Al; H to 1 Al"}, "after": {"eV_against_the_top_on_the_structures_mesh": -0.75, "parting_N4–H5_Å": 3.06, "bonded": "C to 1 Al; N to 1 Al; H to 1 Al"}}, "at_the_top": {"bonds_to_the_slab_Å": {"C1–Al(s)": [2.05], "N4–Al(s)": [1.9], "H5–Al(s)": [1.8]}, "own_bonds_Å": {"C1–H2": 1.11, "C1–H3": 1.11, "C1–N4": 1.47, "N4–H6": 1.02}, "bader_charge_e": -1.59, "bader_charges_e": {"C1": -0.3, "H2": -0.01, "H3": -0.01, "N4": -1.26, "H5": -0.35, "H6": 0.35}, "work_function_eV": {"clean": 3.87, "with_it": 3.83}, "largest_move_of_a_slab_atom_Å": 0.3, "wavenumbers_cm-1": "1172i 131 224 235 438 505 557 564 754 966 1042 1115 1152 1233 1393 2868 2909 3368", "structure_Å": "C1 0.00 0.00 2.08; H2 0.24 0.86 2.73; H3 0.42 -0.90 2.56; N4 -1.46 -0.14 1.91; H5 -2.00 1.34 1.65; H6 -1.96 -0.35 2.77; Al(s) 0.80 0.16 0.20; Al(s) -2.00 -0.69 0.17; Al(s) -2.58 2.22 0.20"}}, "run_times": ["a search for a fragment's poses with the learned potential PET-MAD (96 atoms): 244 s on 16 vCPUs (AMD EPYC).", "a search for a step's saddles with the learned potential PET-MAD (96 atoms): 955 s on 16 vCPUs (AMD EPYC).", "rev-vdW-DF2 search for a saddle and its ends in our DFT code, with the learned potential PET-MAD choosing the steps (96 atoms): 1,937 s on 16 vCPUs (Intel Xeon).", "rev-vdW-DF2 relaxation of a slab in our DFT code (90 atoms): 31 s on 16 vCPUs (AMD EPYC).", "rev-vdW-DF2 single point on a slab in our DFT code, with a search for lower electronic states, 3 runs (90 to 96 atoms): 43 to 775 s each on 16 vCPUs (Intel Xeon).", "r²SCAN+rVV10 single point on a slab in our DFT code, with a search for lower electronic states, 2 runs (90 to 96 atoms): 135 to 261 s each on 16 vCPUs (AMD EPYC, Intel Xeon).", "optB88-vdW single point on a slab in our DFT code, with a search for lower electronic states, 2 runs (90 to 96 atoms): 32 to 66 s each on 16 vCPUs (AMD EPYC).", "RPBE single point on a slab in our DFT code, with a search for lower electronic states, 2 runs (90 to 96 atoms): 40 to 42 s each on 16 vCPUs (AMD EPYC).", "searches for saddles and their ends with a learned potential, and not DFT (96 atoms): 22 s on one shared H100.", "rev-vdW-DF2 force constants of an adsorbate by finite differences in our DFT code (96 atoms): 479 s on 16 vCPUs (AMD EPYC)."]}